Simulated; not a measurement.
{"formula": "Ba2Sr3CaMg2Si4O16", "space_group": "P3m1", "property": "Raman spectrum", "method": {"name": "harmonic modes at Γ, from force constants, Born charges and Raman tensors by perturbation theory in r²SCAN, with Placzek's formula for a powder's areas at 532 nm and 300 K, off resonance", "program": "The DFT code, with our own scripts for the modes, their symmetries and their areas", "known_error": "In our tests on 40 insulators, half of 110 measured Raman lines were met within 1.4%, and nine in ten within 7%; none of those crystals had an imaginary mode at Γ."}, "notes": ["Strongest means of largest area. Widths aren't calculated, and a narrow line may stand taller.", "Only a few kinds of bond are examined in naming a mode's motion, so it may also stretch others.", "Polar modes are given at their transverse frequencies, with only the Raman area that is scattered within about 15 cm⁻¹ of those. Their longitudinal and oblique waves scatter at other frequencies, and are left out of the lines, the total and the shares.", "Stability away from Γ wasn't calculated.", "The remaining notes are on the crystal's structure and ground state.", "The gap in r²SCAN is typically 20 to 30% too narrow, by our tests."], "caution": "Some of these results are doubtful; see the notes after them.", "structure": {"cell": {"a": 5.48, "c": 13.924}, "sites": [["Ba", "1a", 0, 0, 0], ["Ba", "1a", 0, 0, 0.4973], ["Sr", "1b", "1/3", "2/3", 0.1703], ["Sr", "1b", "1/3", "2/3", 0.6682], ["Sr", "1c", "2/3", "1/3", 0.8289], ["Ca", "1c", "2/3", "1/3", 0.3314], ["Mg", "1a", 0, 0, 0.2506], ["Mg", "1a", 0, 0, 0.7471], ["Si", "1b", "1/3", "2/3", 0.3853], ["Si", "1b", "1/3", "2/3", 0.8843], ["Si", "1c", "2/3", "1/3", 0.1157], ["Si", "1c", "2/3", "1/3", 0.6093], ["O", "1b", "1/3", "2/3", 0.5], ["O", "1b", "1/3", "2/3", 0.9991], ["O", "1c", "2/3", "1/3", 0.0006], ["O", "1c", "2/3", "1/3", 0.4935], ["O", "3d", 0.175, 0.825, 0.3382], ["O", "3d", 0.1748, 0.8252, 0.8369], ["O", "3d", 0.8248, 0.1752, 0.163], ["O", "3d", 0.8248, 0.1752, 0.6573]], "relaxed_in": "r²SCAN", "starting_structure": "a calculated one from the Materials Project"}, "values": {"lines_allowed_by_symmetry": 50, "strongest_line_cm-1": null, "strongest_line_percent_of_area": null, "strongest_line_efficiency_1e-9_per_cm_per_sr": null, "total_efficiency_1e-9_per_cm_per_sr": null, "lines": [{"frequency_cm-1": 32, "symmetry": "E", "area_percent_of_strongest": null, "kinetic_energy_and_motion": "Ba 52%, O 37%"}, {"frequency_cm-1": 59, "symmetry": "E", "area_percent_of_strongest": null, "kinetic_energy_and_motion": "Ca 69%, Ba 16%"}, {"frequency_cm-1": 79, "symmetry": "E", "area_percent_of_strongest": null, "kinetic_energy_and_motion": "Ba 60%, O 25%"}, {"frequency_cm-1": 83, "symmetry": "E", "area_percent_of_strongest": null, "kinetic_energy_and_motion": "Sr 57%, O 25%"}, {"frequency_cm-1": 113, "symmetry": "E", "area_percent_of_strongest": null, "kinetic_energy_and_motion": "Sr 46%, O 43%"}, {"frequency_cm-1": 121, "symmetry": "E", "area_percent_of_strongest": null, "kinetic_energy_and_motion": "O 52%, Sr 18%"}, {"frequency_cm-1": 133, "symmetry": "A1", "area_percent_of_strongest": null, "kinetic_energy_and_motion": "Ba 86%"}, {"frequency_cm-1": 134, "symmetry": "E", "area_percent_of_strongest": null, "kinetic_energy_and_motion": "Sr 43%, O 40%, Ba 15%"}, {"frequency_cm-1": 145, "symmetry": "E", "area_percent_of_strongest": null, "kinetic_energy_and_motion": "O 49%, Sr 42%"}, {"frequency_cm-1": 147, "symmetry": "A1", "area_percent_of_strongest": null, "kinetic_energy_and_motion": "Ba 54%, Sr 38%"}, {"frequency_cm-1": 149, "symmetry": "A1", "area_percent_of_strongest": null, "kinetic_energy_and_motion": "Sr 79%"}, {"frequency_cm-1": 159, "symmetry": "E", "area_percent_of_strongest": null, "kinetic_energy_and_motion": "O 67%, Sr 18%"}, {"frequency_cm-1": 161, "symmetry": "E", "area_percent_of_strongest": null, "kinetic_energy_and_motion": "O 49%, Sr 31%; shifts SiO₄ groups"}, {"frequency_cm-1": 174, "symmetry": "A1", "area_percent_of_strongest": null, "kinetic_energy_and_motion": "Sr 76%"}, {"frequency_cm-1": 185, "symmetry": "E", "area_percent_of_strongest": null, "kinetic_energy_and_motion": "O 78%; turns SiO₄ groups"}, {"frequency_cm-1": 199, "symmetry": "A1", "area_percent_of_strongest": null, "kinetic_energy_and_motion": "Sr 28%, O 27%, Ca 27%"}, {"frequency_cm-1": 208, "symmetry": "A1", "area_percent_of_strongest": null, "kinetic_energy_and_motion": "O 35%, Mg 26%, Si 18%"}, {"frequency_cm-1": 218, "symmetry": "E", "area_percent_of_strongest": null, "kinetic_energy_and_motion": "O 83%, Si 16%"}, {"frequency_cm-1": 221, "symmetry": "A1", "area_percent_of_strongest": null, "kinetic_energy_and_motion": "Ca 41%, O 28%"}, {"frequency_cm-1": 236, "symmetry": "E", "area_percent_of_strongest": null, "kinetic_energy_and_motion": "O 97%; turns SiO₄ groups"}, {"frequency_cm-1": 296, "symmetry": "A1", "area_percent_of_strongest": null, "kinetic_energy_and_motion": "O 64%, Si 29%; shifts SiO₄ groups"}, {"frequency_cm-1": 321, "symmetry": "A1", "area_percent_of_strongest": null, "kinetic_energy_and_motion": "O 46%, Si 39%; shifts SiO₄ groups"}, {"frequency_cm-1": 335, "symmetry": "E", "area_percent_of_strongest": null, "kinetic_energy_and_motion": "O 50%, Mg 48%"}, {"frequency_cm-1": 343, "symmetry": "E", "area_percent_of_strongest": null, "kinetic_energy_and_motion": "Mg 52%, O 47%"}, {"frequency_cm-1": 367, "symmetry": "A1", "area_percent_of_strongest": null, "kinetic_energy_and_motion": "Mg 82%; stretches Mg–O"}, {"frequency_cm-1": 369, "symmetry": "E", "area_percent_of_strongest": null, "kinetic_energy_and_motion": "O 70%, Mg 29%; bends SiO₄ groups"}, {"frequency_cm-1": 370, "symmetry": "E", "area_percent_of_strongest": null, "kinetic_energy_and_motion": "O 64%, Mg 34%; bends SiO₄ groups"}, {"frequency_cm-1": 382, "symmetry": "E", "area_percent_of_strongest": null, "kinetic_energy_and_motion": "O 94%; bends SiO₄ groups"}, {"frequency_cm-1": 388, "symmetry": "E", "area_percent_of_strongest": null, "kinetic_energy_and_motion": "O 98%; bends SiO₄ groups"}, {"frequency_cm-1": 408, "symmetry": "A1", "area_percent_of_strongest": null, "kinetic_energy_and_motion": "Mg 65%, Si 17%, O 15%; stretches Mg–O"}, {"frequency_cm-1": 498, "symmetry": "E", "area_percent_of_strongest": null, "kinetic_energy_and_motion": "O 66%, Si 32%; bends SiO₄ groups"}, {"frequency_cm-1": 505, "symmetry": "E", "area_percent_of_strongest": null, "kinetic_energy_and_motion": "O 58%, Si 36%; bends SiO₄ groups"}, {"frequency_cm-1": 508, "symmetry": "E", "area_percent_of_strongest": null, "kinetic_energy_and_motion": "O 69%, Si 30%; bends SiO₄ groups"}, {"frequency_cm-1": 511, "symmetry": "A1", "area_percent_of_strongest": null, "kinetic_energy_and_motion": "O 65%, Si 33%; bends SiO₄ groups"}, {"frequency_cm-1": 515, "symmetry": "E", "area_percent_of_strongest": null, "kinetic_energy_and_motion": "O 60%, Si 34%; bends SiO₄ groups"}, {"frequency_cm-1": 528, "symmetry": "A1", "area_percent_of_strongest": null, "kinetic_energy_and_motion": "O 83%, Si 16%; bends SiO₄ groups"}, {"frequency_cm-1": 556, "symmetry": "A1", "area_percent_of_strongest": null, "kinetic_energy_and_motion": "O 79%, Si 17%; bends SiO₄ groups"}, {"frequency_cm-1": 571, "symmetry": "A1", "area_percent_of_strongest": null, "kinetic_energy_and_motion": "O 80%; bends SiO₄ groups"}, {"frequency_cm-1": 865, "symmetry": "E", "area_percent_of_strongest": null, "kinetic_energy_and_motion": "O 58%, Si 42%; stretches Si–O antisymmetrically"}, {"frequency_cm-1": 875, "symmetry": "A1", "area_percent_of_strongest": null, "kinetic_energy_and_motion": "O 99%; stretches Si–O symmetrically"}, {"frequency_cm-1": 879, "symmetry": "E", "area_percent_of_strongest": null, "kinetic_energy_and_motion": "O 59%, Si 40%; stretches Si–O antisymmetrically"}, {"frequency_cm-1": 884, "symmetry": "A1", "area_percent_of_strongest": null, "kinetic_energy_and_motion": "O 99%; stretches Si–O symmetrically"}, {"frequency_cm-1": 887, "symmetry": "E", "area_percent_of_strongest": null, "kinetic_energy_and_motion": "O 60%, Si 40%; stretches Si–O antisymmetrically"}, {"frequency_cm-1": 890, "symmetry": "A1", "area_percent_of_strongest": null, "kinetic_energy_and_motion": "O 98%; stretches Si–O symmetrically"}, {"frequency_cm-1": 898, "symmetry": "A1", "area_percent_of_strongest": null, "kinetic_energy_and_motion": "O 99%; stretches Si–O symmetrically"}, {"frequency_cm-1": 903, "symmetry": "E", "area_percent_of_strongest": null, "kinetic_energy_and_motion": "O 61%, Si 39%; stretches Si–O antisymmetrically"}, {"frequency_cm-1": 985, "symmetry": "A1", "area_percent_of_strongest": null, "kinetic_energy_and_motion": "O 56%, Si 43%; stretches Si–O antisymmetrically"}, {"frequency_cm-1": 1013, "symmetry": "A1", "area_percent_of_strongest": null, "kinetic_energy_and_motion": "O 54%, Si 46%; stretches Si–O antisymmetrically"}, {"frequency_cm-1": 1019, "symmetry": "A1", "area_percent_of_strongest": null, "kinetic_energy_and_motion": "O 55%, Si 45%; stretches Si–O antisymmetrically"}, {"frequency_cm-1": 1082, "symmetry": "A1", "area_percent_of_strongest": null, "kinetic_energy_and_motion": "O 58%, Si 42%; stretches Si–O antisymmetrically"}], "optical_modes_by_where_symmetry_allows_them": {"Raman and infrared": "23A1 + 27E", "neither Raman nor infrared": "4A2"}, "mean_electronic_permittivity": 3.15}, "ground_state": {"method": "r²SCAN", "program": "dft", "energy_above_hull_meV_per_atom": 7, "magnetic_order": "none"}, "notes_on_the_results": {"notes": ["Its lines under 50 cm⁻¹ aren't counted among the strongest, in the shares or in the efficiencies. They lie close to the laser's own line, and their areas go nearly as the inverse square of an unsure frequency. As calculated, and in percent of the strongest line above 50 cm⁻¹, the area is 17 at 32 cm⁻¹.", "By the unsettled areas, the line of largest area above 50 cm⁻¹, at 884 cm⁻¹ and of symmetry A1, has an efficiency of 19.2 × 10⁻⁹ per cm and steradian, and 26% of the area of all the transverse lines above 50 cm⁻¹. Together, they have 72.6 × 10⁻⁹ per cm and steradian.", "No strongest line or area counts as a value, since the structure is unstable as calculated.", "In the vibration at 884 cm⁻¹, with the largest move of an atom taken as 0.1 Å, the first-order changes of length include −0.01 to +0.10 Å for Si–O (1.60 to 1.64 Å long, and changing most at 1.64), −0.10 to +0.01 Å for Mg–O (2.06 to 2.08 Å long), −0.05 Å for Ca–O (2.26 Å long), −0.09 to +0.02 Å for Sr–O (2.34 to 2.79 Å long, and changing most at 2.38) and −0.02 to 0.00 Å for Ba–O (2.77 to 3.16 Å long, and changing most at 2.81).", "For the three strongest lines above 50 cm⁻¹ by the unsettled areas, the sites with at least 15% of the kinetic energy are: O6 (63%) and O2 (16%) in the A1 line at 884 cm⁻¹; O5 (59%) and O1 (16%) in the A1 line at 898 cm⁻¹; O5 (26%), O7 (20%), O6 (16%) and O8 (16%) in the E line at 388 cm⁻¹. An element's sites are numbered in the structure's order.", "An imaginary frequency means that in r²SCAN the crystal would distort along that vibration. Moving the atoms along the vibration at 136i cm⁻¹ would lower the space group to P3.", "An imaginary mode, A2 at 136i cm⁻¹, isn't Raman-active, and so isn't among the lines."]}, "run_times": {"this_property": ["r²SCAN DFPT Γ-point phonons, permittivity and Born charges with their ground state (28 atoms, 36 k-points, further k-points of its own for the field's response): 1.8 min on 16 vCPUs (Intel Xeon).", "r²SCAN DFPT Raman tensors and χ⁽²⁾ with their ground state (28 atoms, 18 k-points, 32-point k-mesh for the density and further k-points of its own for the field's response): 93 s on 16 vCPUs (Intel Xeon).", "Together these used 53 vCPU-minutes."]}}